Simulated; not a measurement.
{"formula": "AgGaTe2", "space_group": "I-42d", "property": "point defect", "of": {"defect": "Ag vacancy"}, "method": {"name": "HSE06 supercell at one k-point, with the atoms relaxed from where r²SCAN+rVV10 left them after a search in PBEsol, and corrected for its size, with r²SCAN+rVV10's changes of energy in a larger supercell of 96 atoms", "program": "VASP 6.6.1, with our DFT code for the band gap and the permittivities, and pydefect 0.10.1 for the correction", "known_error": "This sort of defect wasn't checked systematically, but donors' levels deeper than 0.1 eV were 0.3 eV from measured ones on average, and anion vacancies' 0.5 eV; those tests had no larger supercell and no relaxation in the hybrid."}, "notes": ["Charges from +1 to −1 were calculated, in a supercell of 48 atoms whose images lie 11.7 Å apart. There, at one mean-value k-point, away from Γ, VASP relaxed six defect structures with PBEsol, and then, with r²SCAN+rVV10, the best at each charge that the defect held. A relaxation stops, often at its first step in the second functional, once it is predicted to gain under 4 meV more in the first or 8 meV in the second, and that gain is counted. One that runs out of steps may have up to 50 meV left. The size correction (after Kumagai and Oba) uses a static permittivity of 11.9 to 12.3 by axis.", "A shallow level's depth isn't the hybrid's own, since the model takes its mass and permittivity from the study in r²SCAN.", "The remaining notes are on the crystal's structure and ground state.", "r²SCAN+rVV10 puts Cu's and Ag's filled d levels too high, so such a compound's gap is typically 0.6 to 1.1 eV too narrow, and can close.", "With spin–orbit coupling a gap in r²SCAN+rVV10 is usually too narrow, so it needn't be nearer the real one than the gap without."], "caution": "Some of these results are doubtful; see the notes after them.", "structure": {"cell": {"a": 6.327, "c": 12.049}, "sites": [["Ag", "4a", 0, 0, 0], ["Ga", "4b", 0, 0, 0.5], ["Te", "8d", 0.2685, 0.25, 0.125]], "relaxed_in": "r²SCAN+rVV10", "starting_structure": "a measured one from the Crystallography Open Database"}, "values": {"host_band_gap_eV": 1.27, "stable_charges": [0, -1], "transition_levels": [{"charges": "0/-1", "above_valence_band_eV": 0.03, "below_conduction_band_eV": 1.24, "kind": "shallow acceptor"}]}, "ground_state": {"method": "r²SCAN+rVV10", "program": "our DFT code", "energy_above_hull_meV_per_atom": 0, "magnetic_order": "none"}, "notes_on_the_results": {"notes": ["VASP then relaxed the perfect cell and two of the defect's structures in HSE06, on the same lattice but without dispersion forces. The perfect cell's atoms moved by up to 0.02 Å, which gained 0.02 eV, and the defect's structures were given the same moves beforehand. The valence-band top is the perfect cell's highest level, moved by r²SCAN's step from its k-point to the true top. The gap of 1.27 eV is HSE06's by our DFT code on r²SCAN's structure, plus the 0.03 eV by which relaxing widened it at the cell's k-point. These values leave out spin–orbit coupling, which narrows the ground state's gap by 0.18 eV.", "With r²SCAN+rVV10, VASP also relaxed the states that are stable or nearly so in a larger supercell, of 96 atoms whose images lie 14.7 Å apart, and corrected them likewise. That changed their energies by +0.01 eV at −1. HSE06 wasn't run in that cell, and its energies at those charges are given the same changes.", "As the Fermi level rises through the gap, the defect's charge goes from 0 to −1. (0/−1) is shallow: no deeper state of its hole was found, and a hydrogen-like model with a calculated band mass of 0.35 free-electron masses binds it by roughly 0.033 eV. No positive state was found to be stable in the gap.", "Counting from the valence-band top, the study from r²SCAN+rVV10's energies, in HSE06's gap of 1.24 eV on r²SCAN's structure, has (0/−1) shallow, about 0.033 eV from the valence-band top by a hydrogen-like model.", "At a charge of −1, its 4 nearest Te (at first 2.78 Å away) move about 0.25 Å inwards.", "In HSE06 some of the charge is in a band at a charge of 0, so that state is left out.", "The defect's own relaxation in HSE06 gained 0.00 eV at −1.", "These further numbers aren't settled. A state at a charge of 0 isn't counted, since some of the charge is in a band. If it is counted, then by HSE06's own states, at 0 and −1, (0/−1) lies 0.05 eV inside the valence band. The energy of so spread a hole depends on the cell. At its one k-point, the perfect crystal's highest filled level lies 0.29 eV below the valence-band top, and the hole gains up to 0.09 eV by exchange with itself.", "The remaining notes are on the crystal's structure and ground state.", "Learned potentials relaxed some other structures of this formula and put them higher, and DFT didn't calculate them, so one may still be lower."]}, "run_times": {"this_property": ["Our DFT code, r²SCAN single point, 2 runs (8 atoms): 6 s (36 k-points) and 11 s (147 k-points) on 4 vCPUs (AMD EPYC).", "Our DFT code, r²SCAN single point with band energies, 3 runs (8 atoms): from 11 s (5×5×5 k-mesh, bands at 3 k-points) to 21 s (5×5×5 k-mesh, bands at 61 k-points) on 4 vCPUs, summing to 43 s.", "Our DFT code, HSE06 single point with band energies (8 atoms, 75 k-points, bands at 1 k-point): 46 s on 16 vCPUs (Intel Xeon 6975P-C).", "Our DFT code, HSE06 single point (8 atoms, 75 k-points): 53 s on 16 vCPUs (Intel Xeon).", "Our DFT code, r²SCAN DFPT Γ-point phonons, permittivity and Born charges with their ground state (8 atoms, 147 k-points, further k-points of its own for the field's response): 2.3 min on 16 vCPUs (AMD EPYC).", "pydefect, finite-size charge corrections, 7 runs: 2 to 3 s each on 4 vCPUs, summing to 17 s.", "Its runs, timed or not, include those on the perfect crystal, and the semilocal search for the defect's structures."]}}